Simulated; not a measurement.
{"material": "amorphous Pb₄₀Te₆₀ oxide", "family": "optical oxide films and glasses", "design": {"base": "Te", "second": "Pb", "second_percent": 40, "third": null, "third_percent": 0, "fourth": null, "fourth_percent": 0}, "nominal_atomic_percent": {"O": 61.54, "Pb": 15.38, "Te": 23.08}, "method": "One cell of this glass, which learned potentials quenched from the melt and DFT then relaxed. One cell's values scatter about the glass's. Springs kept the hot anions from pairing. So fast a quench leaves more disorder than a real glass has, and the composition may really crystallise or unmix. VASP then calculated the cells in r²SCAN+rVV10 at one k-point, without spin. A learned potential proposes how the ions follow a strain or a field, and directions in which it slides are pinned. That can leave one cell's modulus a fifth too high. The moduli are Voigt's averages, an upper bound. Neighbours are counted within 1.32 times the cation's usual distance to its three nearest anions, and their means are over the cations. The mean bond length averages each kind of bond's median. The formation energy is from the elements' crystals and molecules, with no correction. The electrons' responses are plain r²SCAN's. The spectrum is of independent electrons on a finer mesh, with the empty bands raised by HSE06's shift. Tauc's line is fitted where α is 30,000 to 200,000 per cm, and no gap is given where it ends well below the cells' lowest transitions. The index is at 633 nm, from ε∞ in a finite field, with that spectrum's dispersion.", "check_against_measurements": {"summary": "Against measurements on dense films and bulk glasses of oxides and oxynitrides, this method's mean error, and its root-mean-square error in a change, were: density 1% low and 5% (45 cases); Young's modulus 18% low and 21% (29 cases); index 1% high and 3% (34 cases); dielectric constant κ 3% low and 37% (76 cases); Tauc gap 13% low and 23% (31 cases, and 1 with no value). Over amorphous materials of all sorts, they were 1% high and 2% for 50 bond lengths, and 1% high and 13% for 53 coordination numbers. No formation energy or thermal conductivity was compared.", "properties": {"density": {"bar": "met", "least_change_taken_as_resolved": "12%"}, "Young's modulus": {"bar": "missed, with an error in a change of 21% (23% among films), against a bar of 11% and 64% for predicting no change", "least_change_taken_as_resolved": "26%"}, "refractive index": {"bar": "missed, with an error in a change of 4.1% among films, against a bar of 3.5% and 19% for predicting no change", "least_change_taken_as_resolved": "7%"}, "dielectric constant κ": {"bar": "missed, with an error in a change of 37% (45% among films), against a bar of 15% and 90% for predicting no change", "least_change_taken_as_resolved": "57%"}, "Tauc gap": {"bar": "missed, with an error in a change of 23%, against a bar of 9% and 39% for predicting no change", "least_change_taken_as_resolved": "26%"}, "mean bond length": {"bar": "missed, with an error in a change of 2.7% among films, against a bar of 2% and 22% for predicting no change", "least_change_taken_as_resolved": "4%"}, "mean coordination number": {"bar": "missed, with an error in a change of 13% (15% among films), against a bar of 10% and 69% for predicting no change", "least_change_taken_as_resolved": "17%"}}}, "atoms_in_the_cell": {"O": 61, "Pb": 15, "Te": 23}, "density_g_per_cm3": 6.61, "youngs_modulus_gpa": 31.795, "mean_coordination": 4.658, "mean_bond_length_angstrom": 2.24, "formation_energy_ev_per_atom": -1.196, "bulk_modulus_gpa": 22.959, "shear_modulus_gpa": 12.526, "failures": [], "structure_from_the_learned_potential": {"cubic_cell_side_angstrom": 11.988, "positions_angstrom": {"O": [[5.298, 4.434, 10.24], [2.677, 11.424, 2.012], [0.305, 8.122, 8.888], [6.849, 9.353, 8.21], [3.633, 4.599, 0.806], [6.767, 7.888, 0.93], [5.047, 8.498, 3.647], [0.034, 0.775, 3.635], [0.966, 0.575, 10.735], [10.045, 6.453, 8.042], [9.336, 4.097, 6.745], [11.402, 10.583, 8.601], [10.011, 0.836, 7.324], [1.012, 4.28, 0.159], [7.478, 9.803, 11.205], [7.896, 3.339, 10.907], [7.431, 6.241, 7.181], [5.287, 5.708, 5.528], [2.558, 9.543, 9.831], [9.206, 9.038, 5.247], [7.798, 4.284, 4.403], [3.525, 4.498, 7.626], [0.797, 7.232, 11.453], [11.91, 3.077, 9.687], [7.402, 9.872, 3.17], [0.093, 8.388, 2.005], [5.548, 1.827, 11.055], [6.231, 1.705, 4.49], [4.149, 2.633, 5.709], [2.72, 2.789, 9.964], [9.719, 1.988, 4.323], [0.843, 4.943, 6.677], [1.336, 5.92, 2.153], [0.173, 8.328, 4.941], [3.052, 9.92, 5.215], [6.906, 2.21, 1.929], [10.316, 8.517, 10.754], [10.238, 5.002, 10.504], [2.985, 0.211, 8.859], [2.128, 1.975, 1.025], [8.002, 7.218, 9.7], [8.104, 5.465, 1.259], [0.155, 11.125, 5.844], [6.3, 3.764, 7.423], [2.649, 4.74, 4.869], [6.891, 10.666, 5.746], [2.725, 7.307, 3.941], [11.654, 3.055, 2.43], [2.176, 7.304, 6.423], [2.304, 0.66, 5.14], [5.131, 10.717, 9.819], [8.826, 11.209, 9.354], [3.72, 1.859, 3.252], [5.309, 11.828, 3.008], [10.566, 4.651, 4.212], [10.864, 10.334, 3.353], [6.525, 0.424, 7.848], [10.361, 2.581, 0.084], [7.989, 7.204, 3.443], [6.953, 11.586, 1.096], [9.485, 11.399, 0.086]], "Pb": [[5.413, 9.759, 1.767], [11.908, 0.964, 0.942], [11.376, 5.815, 0.7], [8.974, 3.472, 2.138], [9.345, 8.857, 8.452], [0.108, 5.738, 8.825], [8.02, 2.193, 6.363], [3.002, 4.971, 10.611], [6.012, 8.405, 10.155], [9.113, 9.107, 0.71], [9.878, 11.43, 5.182], [4.941, 2.168, 8.792], [2.187, 7.874, 1.612], [5.402, 3.976, 4.005], [1.402, 9.691, 7.394]], "Te": [[9.967, 3.138, 10.345], [8.478, 5.654, 8.743], [10.893, 8.47, 3.532], [5.504, 5.462, 7.353], [2.043, 4.099, 1.753], [2.361, 3.643, 6.413], [6.158, 3.487, 11.667], [6.818, 6.468, 2.151], [7.365, 8.861, 4.766], [10.439, 0.15, 8.996], [3.374, 11.127, 10.376], [0.206, 8.865, 10.627], [4.346, 0.89, 4.866], [11.465, 2.681, 4.262], [9.123, 5.308, 5.311], [1.276, 6.351, 5.053], [7.097, 0.577, 2.872], [3.902, 8.257, 5.176], [3.642, 0.928, 1.514], [1.194, 11.332, 4.267], [5.839, 10.743, 7.404], [7.816, 11.694, 11.252], [1.324, 1.72, 9.303]]}}, "structure_relaxed_by_dft": {"cubic_cell_side_angstrom": 12.081, "positions_angstrom": {"O": [[5.385, 4.509, 10.283], [2.743, 11.477, 2.016], [0.195, 8.127, 8.954], [6.935, 9.501, 8.34], [3.705, 4.469, 0.706], [6.937, 7.998, 1.048], [5.081, 8.571, 3.696], [0.017, 0.799, 3.584], [0.884, 0.606, 10.77], [10.064, 6.448, 8.065], [9.326, 4.034, 6.714], [11.458, 10.673, 8.601], [9.897, 0.662, 7.266], [1.056, 4.258, 0.11], [7.587, 9.936, 11.357], [8.028, 3.53, 11.188], [7.411, 6.26, 7.337], [5.358, 5.666, 5.591], [2.552, 9.592, 9.659], [9.227, 9.205, 5.421], [7.84, 4.364, 4.317], [3.511, 4.415, 7.648], [0.827, 7.385, 11.573], [11.952, 3.08, 9.674], [7.456, 10.038, 3.328], [0.028, 8.134, 2.263], [5.677, 1.937, 11.14], [6.216, 1.766, 4.52], [4.115, 2.657, 5.683], [2.691, 2.792, 10.072], [9.769, 2.028, 4.216], [0.857, 4.961, 6.661], [1.532, 5.926, 2.034], [0.107, 8.367, 5.188], [3.032, 9.91, 5.256], [6.92, 2.281, 1.952], [10.436, 8.648, 10.876], [10.341, 5.032, 10.547], [2.997, 0.256, 8.971], [2.16, 1.922, 1.017], [8.107, 7.275, 9.817], [8.495, 5.749, 1.47], [0.107, 11.315, 5.81], [6.319, 3.732, 7.48], [2.653, 4.738, 4.897], [6.983, 10.85, 5.91], [2.777, 7.316, 3.995], [11.718, 3.115, 2.398], [2.248, 7.255, 6.474], [2.302, 0.683, 5.116], [5.112, 10.793, 9.911], [8.96, 11.301, 9.517], [3.739, 1.847, 3.215], [5.37, 11.975, 3.022], [10.611, 4.666, 4.229], [10.985, 10.274, 3.386], [6.584, 0.466, 8.032], [10.464, 2.59, 0.021], [8.032, 7.392, 3.646], [7.064, 11.725, 1.141], [9.606, 11.513, 0.155]], "Pb": [[5.54, 9.852, 1.845], [11.991, 1.008, 0.894], [11.558, 5.899, 0.743], [9.06, 3.526, 2.031], [9.441, 8.946, 8.518], [0.052, 5.746, 8.854], [7.952, 2.142, 6.416], [3.002, 4.972, 10.651], [6.141, 8.535, 10.281], [9.279, 9.201, 0.765], [9.917, 11.575, 5.067], [4.943, 2.171, 8.912], [2.171, 8.013, 1.748], [5.438, 4.02, 3.977], [1.239, 9.611, 7.224]], "Te": [[10.05, 3.179, 10.401], [8.518, 5.715, 8.852], [10.943, 8.448, 3.765], [5.524, 5.425, 7.415], [2.108, 4.089, 1.673], [2.367, 3.593, 6.413], [6.216, 3.61, 11.75], [7.044, 6.58, 2.265], [7.402, 9.037, 4.917], [10.5, 0.151, 8.943], [3.318, 11.119, 10.383], [0.224, 8.938, 10.647], [4.353, 0.924, 4.837], [11.5, 2.728, 4.218], [9.156, 5.28, 5.328], [1.34, 6.311, 5.125], [7.137, 0.66, 2.881], [3.944, 8.287, 5.206], [3.672, 0.89, 1.485], [1.164, 11.491, 4.257], [5.913, 10.886, 7.54], [7.958, 11.804, 11.402], [1.32, 1.731, 9.359]]}}, "run_times": ["melt and quench on the learned potential PET-MAD-S 1.6, 6 runs (99 to 101 atoms): 6,048 to 7,297 s each on 4 vCPUs (AMD EPYC).", "r²SCAN+rVV10 relaxation in VASP, 6 runs (99 to 101 atoms): 683 to 2,410 s each on 16 vCPUs (AMD EPYC, Intel Xeon).", "r²SCAN response to a field in VASP, 3 runs (99 to 101 atoms): 1,692 to 11,611 s each on 16 vCPUs (AMD EPYC, Intel Xeon).", "r²SCAN response to a field in VASP (again, by damped steps, as the Born charges had missed their sum rule), with no result, 2 runs: 4,659 to 8,029 s each on 16 vCPUs (AMD EPYC).", "r²SCAN+rVV10 force constants in VASP, 3 runs (99 to 101 atoms): 584 to 705 s each on 16 vCPUs (AMD EPYC, Intel Xeon).", "r²SCAN+rVV10 elastic constants in VASP, 6 runs (99 to 101 atoms): 985 to 1,909 s each on 16 vCPUs (AMD EPYC, Intel Xeon).", "HSE06 levels in VASP, 4 runs (99 to 101 atoms): 226 to 364 s each on 16 vCPUs (AMD EPYC).", "r²SCAN optical spectrum in VASP, 4 runs (99 to 101 atoms): 772 to 1,154 s each on 16 vCPUs (AMD EPYC, Intel Xeon).", "r²SCAN response to a field in VASP (again, by damped steps, as the Born charges had missed their sum rule) (99 atoms): 1,679 s on 16 vCPUs (Intel Xeon).", "r²SCAN response to a field in VASP, with no result: 13,695 s on 16 vCPUs (AMD EPYC)."]}